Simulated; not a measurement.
{"formula": "EuBr2", "space_group": "P4/n", "property": "band gap", "method": {"name": "HSE06, without phonons or spin–orbit coupling", "program": "our DFT code", "known_error": "In our tests on three rock-salt chalcogenides of divalent europium, HSE06's gap was 1 to 1.5 eV narrower than the measured one, and we have no test on its other compounds."}, "notes": ["The least direct gap is taken within one spin.", "With divalent europium this gap depends on the code: VASP's is usually about 0.3 eV narrower than our DFT code's.", "HSE06 with spin–orbit coupling isn't set up here for magnets.", "The remaining notes are on the crystal's structure and ground state.", "r²SCAN can make the volume of a compound of divalent Eu 5% too small.", "Going by its formulas, the lowest mixture of competing phases holds more trivalent Eu than the crystal does. r²SCAN binds that ion too weakly, and so puts the crystal too low against that mixture, by up to about 40 meV per atom.", "r²SCAN puts europium's filled 4f states too high, so the real gap may be much wider than r²SCAN's.", "r²SCAN+rVV10 can choose the wrong magnetic order, or give one to a crystal that really has none."], "values": {"band_gap_eV": 3.33, "gap_type": "indirect, but nearly direct", "valence_top_at": "Γ", "conduction_bottom_at": "Z", "least_direct_gap_eV": 3.35, "least_direct_gap_at": "Z", "band_gap_with_spin_orbit_eV": null}, "structure": {"origin_choice": 2, "cell": {"a": 11.449, "c": 6.991}, "sites": [["Eu", "2c", 0.25, 0.25, 0.1365], ["Eu", "8g", 0.0896, 0.5993, 0.2494], ["Br", "2a", 0.25, 0.75, 0], ["Br", "2b", 0.25, 0.75, 0.5], ["Br", "8g", 0.0392, 0.3415, 0.3723], ["Br", "8g", 0.0417, 0.1618, 0.8896]], "relaxed_in": "r²SCAN+rVV10", "starting_structure": "a calculated one from the Materials Project"}, "ground_state": {"method": "r²SCAN+rVV10", "program": "our DFT code", "energy_above_hull_meV_per_atom": 0, "band_gap_eV": 1.22, "magnetic_order": "ferromagnetic"}, "notes_on_the_results": {"notes": ["Both edges belong to the majority spin."]}, "run_times": {"this_property": ["Our DFT code, HSE06 single point with band energies (30 atoms, 8 k-points, bands at 2 k-points, spin-polarised): 53 s on 32 vCPUs (AMD EPYC)."]}}